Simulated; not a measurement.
{"step": "CH3N(CH)CH2* → CH3N(C)CH2* + H*", "face": "Ir(111)", "about": "Part of a network of reactions for the thermal atomic layer deposition of Ir on itself. The slab was cut from the crystal at rev-vdW-DF2's lattice (a = 3.859 Å), and is 11.1 Å thick, with its lowest 67% of atoms held. In rev-vdW-DF2's tests of this slab with Cl, CO and an adatom, a finer k-mesh than the energies' moved an energy of adsorption by up to 0.02 eV (1.0%), a wider cell (where the site was the same) by 0.05 eV (2.3%), and more held layers by 0.06 eV (2.9%), where the percentages are of those energies' mean size.", "method": "Plane-wave PAW DFT in our DFT code. rev-vdW-DF2 made the structures and vibrations, from starts that learned potentials proposed, and r²SCAN+rVV10, optB88-vdW and RPBE are single points on those structures. optB88-vdW is close kin to rev-vdW-DF2, so their agreement shows little, and RPBE has no dispersion, so it binds large fragments too weakly. A star marks what is adsorbed. Each fragment is alone in its cell on a clean face, where a film that grows is crowded and rough. Energies are electronic, with no zero-point energy unless they say so. The slab is Ir96, with its lowest 64 atoms held, in a cell of 1.03 nm² by 30 Å, with a dipole correction. Its k-mesh is 2×2 shifted for structures and 3×3 shifted for energies, which are extrapolated from a Gaussian smearing of 0.2 eV. Each energy had a search for lower electronic states. rev-vdW-DF2's also tested for a magnet, and the other methods have spin only where it found one. Wavenumbers are with the slab held still, so by the reduced mass the stretch of a bond to one of its atoms is too low, by up to about half where that atom is much the lighter. Reactants and products are each at their lowest found, and apart, from runs that aren't among those timed here. Atoms count as bonded within 1.22 times the sum of their covalent radii plus 0.1 Å, and hollows of different stacking aren't told apart.", "search": "The learned potential PET-MAD began 18 scans and 40 guesses with the bonds half made, and refined the lowest, which it also tried at 24 other places. Another learned potential climbed from 32 copies of the lowest tops. DFT tried 3 of the lowest paths, and a lower one may exist. Moves between sites and conformers are taken to be faster than the step. One calculator jumped between all these structures, which is the likely cause of any warning on its trajectory's energy.", "known_errors": ["Against 15 barriers of small molecules on Ru, Rh, Ir and NiAl, derived from measurements (three are those of functionals that match molecular beams, one of them RPBE), the mean absolute error was 0.41 eV (46% of the mean size) in rev-vdW-DF2, 0.50 (55%) in r²SCAN+rVV10, 0.35 (39%) in optB88-vdW and 0.16 (18%) in RPBE. On average rev-vdW-DF2 put the 7 from the gas 0.56 eV (77%) too low, the 5 splittings on the surface 0.29 eV (31%) too low and the 3 recombinations 0.28 eV (22%) too high. In rev-vdW-DF2, 29 differences between them of over 0.2 eV (0.87 on average) were 58% off, and 86% had the right sign. So rev-vdW-DF2 missed our pass mark (0.2 eV and 25%, with differences under 50% off and 85% right in sign). RPBE met it. Trends between faces are barely tested. No measured case had a halogen, a precursor or a large ligand, or was on Mo or a silicide.", "A random 162 steps were searched again on PET-MAD alone, about three times as hard and from another seed. In rev-vdW-DF2 its top was over 0.1 eV lower (about 14% of a typical barrier) in 24, and that much higher in 11. Only 10 of the lower ones were converged saddles that lead to the products, and those were at most 0.5 eV lower.", "As a test of the program alone, VASP made r²SCAN+rVV10 single points on the same structures for 1099 steps of smaller fragments without spin. Its barriers differed from our DFT code's by a mean 0.004 eV (0.6% of their mean size), and by at most 0.03."], "outcome": "The top is a saddle that was converged on DFT's forces, with a negative curvature along its mode. DFT relaxations from its two sides gave the structures before and after it. Those could stop at 0.05 eV/Å, so either may be a shelf and no true minimum.", "top_above_the_reactants_eV": {"rev-vdW-DF2": 0.74, "r²SCAN+rVV10": 0.65, "optB88-vdW": 0.82, "RPBE": 0.76, "range": "0.17 eV, 23% of their mean size (0.17 eV without RPBE)"}, "reaction_energy_eV": {"rev-vdW-DF2": 0.06, "r²SCAN+rVV10": -0.03, "optB88-vdW": 0.13, "RPBE": 0.06, "range": "0.16 eV, of values near zero (0.16 eV without RPBE)", "signs": "too near zero to tell"}, "rates": {"about": "By transition-state theory, at kT/h over the highest in free energy of the top and the two sides, with no tunnelling, diffusion or count of equivalent paths. Where two fragments meet, a constant is per site, and is to be multiplied by both coverages. The adsorbate's atoms vibrate harmonically on a rigid slab, with imaginary modes and those under 50 cm⁻¹ raised to that, which understates the entropy of what is loosely bound.", "°C": [200, 300, 400], "forward": {"rev-vdW-DF2_zero_point_change_to_the_top_eV": -0.14, "rev-vdW-DF2_prefactor_over_the_top_at_300_°C_per_s": "1.5e+13", "log10_rate_constant_per_s": {"rev-vdW-DF2": [6.8, 8.0, 8.8], "r²SCAN+rVV10": [7.7, 8.7, 9.5], "optB88-vdW": [5.8, 7.2, 8.2], "RPBE": [6.5, 7.8, 8.6], "range": [1.9, 1.5, 1.3], "range_without_RPBE": [1.9, 1.5, 1.3]}}, "backward": {"rev-vdW-DF2_zero_point_change_to_the_top_eV": -0.03, "rev-vdW-DF2_prefactor_over_the_top_at_300_°C_per_s": "5.2e+12", "log10_rate_constant_per_s": {"rev-vdW-DF2": [5.8, 7.0, 7.9], "r²SCAN+rVV10": [5.7, 7.0, 7.8], "optB88-vdW": [5.6, 6.8, 7.7], "RPBE": [5.6, 6.8, 7.7], "range": [0.2, 0.2, 0.2], "range_without_RPBE": [0.2, 0.2, 0.2]}}}, "in_rev-vdW-DF2": {"apart": {"CH3N(CH)CH2*": "C to 2 Ir; N to 1 Ir; C to 1 Ir", "CH3N(C)CH2*": "C to 3 Ir; N to 1 Ir; C to 1 Ir", "H*": "H to 1 Ir"}, "along_the_path": {"before": {"eV_against_the_top_on_the_structures_mesh": -0.49, "parting_C1–H2_Å": 1.1, "bonded": "C to 2 Ir; N to 1 Ir; C to 1 Ir"}, "top": {"eV_against_the_top_on_the_structures_mesh": 0.0, "parting_C1–H2_Å": 1.47, "bonded": "C to 3 Ir; H to 1 Ir; N to 1 Ir; C to 1 Ir"}, "after": {"eV_against_the_top_on_the_structures_mesh": -0.57, "parting_C1–H2_Å": 2.5, "bonded": "C to 3 Ir; H to 1 Ir; N to 1 Ir; C to 1 Ir"}}, "at_the_top": {"bonds_to_the_slab_Å": {"C1–Ir(s)": [1.95, 2.08, 2.14], "H2–Ir(s)": [1.7], "N3–Ir(s)": [2.15], "C4–Ir(s)": [2.12]}, "own_bonds_Å": {"C1–N3": 1.42, "N3–C4": 1.5, "N3–C7": 1.47}, "bader_charge_e": -0.27, "bader_charges_e": {"C1": -0.0, "N3": -0.95, "C4": 0.14, "C7": 0.31}, "work_function_eV": {"clean": 5.75, "with_it": 4.54}, "d_band_centre_of_the_bonded_atoms_when_clean_eV": -2.13, "largest_move_of_a_slab_atom_Å": 0.2, "wavenumbers_cm-1": "851i 135 173 212 230 337 365 369 504 549 577 674 721 807 952 1083 1092 1120 1160 1249 1383 1405 1428 1435 1808 2941 2949 3025 3026 3050", "structure_Å": "C1 0.00 0.00 1.29; H2 -0.02 -1.37 1.84; N3 -0.84 0.84 2.06; C4 -0.35 2.27 2.13; H5 0.61 2.29 2.66; H6 -1.12 2.83 2.68; C7 -1.61 0.33 3.20; H8 -1.94 -0.69 2.98; H9 -2.49 0.97 3.34; H10 -0.98 0.35 4.11; Ir(s) -0.12 -1.77 0.19; Ir(s) -1.60 0.71 0.05; Ir(s) 1.35 0.64 0.05; Ir(s) -0.13 3.01 0.16"}}, "run_times": ["a search for a fragment's poses with the learned potential PET-MAD (106 atoms): 434 s on 16 vCPUs (AMD EPYC).", "a search for a step's saddles with the learned potential PET-MAD (106 atoms): 1,240 s on 16 vCPUs (AMD EPYC).", "rev-vdW-DF2 search for a saddle and its ends in our DFT code, with the learned potential PET-MAD choosing the steps, 2 runs (106 atoms): 889 to 1,554 s each on 16 vCPUs (AMD EPYC, Intel Xeon).", "rev-vdW-DF2 relaxation of a slab in our DFT code (96 atoms): 58 s on 16 vCPUs (AMD EPYC).", "rev-vdW-DF2 single point on a slab in our DFT code, with a search for lower electronic states, 3 runs (96 to 106 atoms): 37 to 535 s each on 16 vCPUs (AMD EPYC).", "r²SCAN+rVV10 single point on a slab in our DFT code, with a search for lower electronic states, 2 runs (96 to 106 atoms): 276 to 372 s each on 16 vCPUs (AMD EPYC, Intel Xeon).", "optB88-vdW single point on a slab in our DFT code, with a search for lower electronic states, 2 runs (96 to 106 atoms): 70 to 87 s each on 16 vCPUs (AMD EPYC).", "RPBE single point on a slab in our DFT code, with a search for lower electronic states, 2 runs (96 to 106 atoms): 52 to 282 s each on 16 vCPUs (AMD EPYC, Intel Xeon).", "searches for saddles and their ends with a learned potential, and not DFT (106 atoms): 26 s on one shared H100.", "rev-vdW-DF2 force constants of an adsorbate by finite differences in our DFT code, 2 runs (106 atoms): 2,373 to 2,857 s each on 16 vCPUs (Intel Xeon)."]}